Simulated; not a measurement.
{"formula": "ZrRh4Sn6", "space_group": "I-42m", "property": "Bader charges", "method": {"name": "r²SCAN, with Bader's analysis of the density", "program": "our DFT code", "known_error": "In our tests on over 100 crystals, our DFT code's and VASP's mean charges of an element differed by 0.01 e in the median, and by about 0.3 e at most, in perchlorates, where our DFT code's match a calculation with all the electrons."}, "notes": ["Sites are numbered by element in the order of the structure's list, and are given only where an element's atoms differ by 0.05 e or more.", "A Bader charge is not an oxidation state: in a salt it's usually smaller, and in an alloy it also counts how the atoms share the space.", "Our own script averages the atoms' charges, and gives any maximum of the density on a bond between two like atoms of a non-metal or metalloid to those atoms.", "Electrons between the atoms, as in an electride, count as an atom's unless the density has a maximum there.", "The values leave out spin–orbit coupling."], "values": {"mean_charges_e": {"Zr": 1.55, "Rh": -0.96, "Sn": 0.38}, "charges_of_unlike_sites_e": {"Sn1": 0.49, "Sn2": 0.33}, "mean_basin_volumes_Å3": {"Zr": 17.3, "Rh": 20.1, "Sn": 21.7}}, "structure": {"cell": {"a": 6.886, "c": 9.62}, "sites": [["Zr", "2a", 0, 0, 0], ["Rh", "8i", 0.1917, 0.1917, 0.4286], ["Sn", "4c", 0, 0.5, 0], ["Sn", "8i", 0.1545, 0.1545, 0.7109]], "relaxed_in": "r²SCAN", "starting_structure": "a calculated one from the Alexandria database"}, "ground_state": {"method": "r²SCAN", "program": "our DFT code", "energy_above_hull_meV_per_atom": 93, "magnetic_order": "none"}, "run_times": {"this_property": ["Our DFT code, r²SCAN single point with Bader charges (11 atoms, 384 k-points): 64 s on 4 vCPUs (Intel Xeon)."]}}